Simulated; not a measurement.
{"formula": "NbAu2", "space_group": "P6/mmm", "property": "relaxed structure and ground state", "method": {"name": "r²SCAN+rVV10", "program": "dft", "spin_orbit_shift_from": {"band gap": "r²SCAN+rVV10+SOC", "formation energy": "r²SCAN+rVV10+SOC"}, "in_general": "The crystal is relaxed with density functional theory in a plane-wave PAW code, using r²SCAN+rVV10, with spin. That is r²SCAN, a meta-GGA functional, with the nonlocal rVV10 term for dispersion forces. DFT starts from a learned potential's guess (PET-MAD or PET-OMat) where that lies near the starting structure, and from the starting structure too where the guess goes far. A few collinear magnetic orders are tried wherever a moment survives, and the relaxation keeps the starting symmetry unless such an order lowers it. All this is at 0 K, for perfectly ordered crystals, without zero-point energy, spin–orbit coupling or a Hubbard U."}, "values": {"volume_Å3_per_atom": 17.0, "density_g_per_cm3": 15.85, "formation_energy_eV_per_atom": -0.179, "cohesive_energy_eV_per_atom": 4.98, "band_gap_eV": 0.0, "formation_energy_with_spin_orbit_eV_per_atom": -0.223, "band_gap_with_spin_orbit_eV": 0.0, "magnetic_order": "none"}, "structure": {"cell": {"a": 4.642, "c": 2.733}, "sites": [["Nb", "1a", 0, 0, 0], ["Au", "2d", "1/3", "2/3", 0.5]], "relaxed_in": "r²SCAN+rVV10", "starting_structure": "a measured one from the Crystallography Open Database", "before_relaxation": {"space_group": "P6/mmm", "cell": {"a": 4.61, "c": 2.72}, "sites": [["Nb", "1a", 0, 0, 0], ["Au", "2d", "1/3", "2/3", 0.5]]}}, "measured": ["Measured at an unlisted temperature: a = 4.610 Å and c = 2.720 Å (Naturwissenschaften 47, 512, 1960; COD 1510446). The relaxed volume is 1.9% larger."], "notes_on_the_results": {"notes": ["Relaxed NbAu₂: space group P6/mmm, 3 atoms in the primitive cell, 17.00 Å³ per atom, 15.85 g/cm³", "Neighbours: Nb has 2 Nb at 2.73 Å (180° apart) and 12 Au at 3.01 Å. Au has 5 Au (3 at 2.68 and 2 at 2.73 Å) and 6 Nb at 3.01 Å.", "Formation energy: −0.179 eV per atom, from bcc Nb (space group Im-3m) and fcc Au (space group Fm-3m).", "Magnetism: no moments. No lower state came from starting with parallel spins. The first, coarse run had moments, which died in the relaxation.", "Band gap (r²SCAN+rVV10): none, so it is a metal. The density of states at the Fermi level, averaged over about 0.1 eV, is 0.27 per eV per atom.", "In r²SCAN+rVV10 it is a metal with spin–orbit coupling and without it. The coupling lowers the density of states at the Fermi level by 0.01 per eV per atom, to 0.26.", "In r²SCAN+rVV10 the coupling lowers the formation energy by 0.044 eV per atom, to −0.223."]}, "run_times": {"this_calculation": ["r²SCAN+rVV10 single point, 4 runs (3 atoms): from 4 s (200 k-points, spin-polarised) to 12 s (832 k-points, spin-polarised, light settings) on 4 vCPUs, summing to 30 s.", "r²SCAN+rVV10 relaxation, 2 runs (3 atoms, 896 k-points, spin-polarised, 6 steps): 12 to 25 s each on 4 vCPUs.", "r²SCAN+rVV10 relaxation (3 atoms, 4,704 k-points, 5 steps): 7 s on 16 vCPUs (AMD EPYC).", "r²SCAN+rVV10 single point with band energies (3 atoms, 1,134 k-points, bands at 320 k-points): 17 s on 4 vCPUs (Intel Xeon).", "r²SCAN+rVV10 single point with density of states (3 atoms, 3,087 k-points): 7 s on 4 vCPUs (AMD EPYC).", "r²SCAN+rVV10+SOC single point with density of states (3 atoms, 3,087 k-points): 11 s on 16 vCPUs (AMD EPYC).", "Together these used 11 vCPU-minutes."]}}